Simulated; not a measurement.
{"formula": "C12H2Cl2N8O14", "space_group": "P2_1/c", "property": "electric field gradients and quadrupole couplings", "method": {"name": "r²SCAN+rVV10", "program": "dft", "known_error": "In our tests on 74 crystals, 83 quadrupole couplings of various elements lay typically 10% from the measured ones, and within 25% four times in five, though small ones can be far off."}, "notes": ["The gradients are for atoms at rest. Vzz is the tensor's principal value of largest size. A coupling is the size of eQVzz/h, for the isotope's tabulated quadrupole moment Q (Stone, IAEA, INDC(NDS)-0833, 2021). A site's number counts its element's sites in the structure's order.", "Our tests had no ²H, and no ¹⁴N in a molecule. Where water or a CH₃, NH₃ or NH₄ group turns, a measured coupling is an average, and can be far smaller."], "caution": "Some of these results are doubtful; see the notes after them.", "values": {"sites": {"C1": {"Vzz_1e21_V_per_m2": -2.61, "asymmetry": 0.64}, "C2": {"Vzz_1e21_V_per_m2": -1.02, "asymmetry": 0.29}, "C3": {"Vzz_1e21_V_per_m2": 2.74, "asymmetry": 0.23}, "C4": {"Vzz_1e21_V_per_m2": -2.51, "asymmetry": 0.51}, "C5": {"Vzz_1e21_V_per_m2": -2.45, "asymmetry": 0.14}, "C6": {"Vzz_1e21_V_per_m2": 2.22, "asymmetry": 0.3}, "H": {"Vzz_1e21_V_per_m2": 2.64, "asymmetry": 0.18, "isotope": "2H", "quadrupole_coupling_size_MHz": 0.183, "highest_NQR_line_MHz": 0.145}, "O1": {"Vzz_1e21_V_per_m2": 13.6, "asymmetry": 0.29, "isotope": "17O", "quadrupole_coupling_size_MHz": 8.44, "highest_NQR_line_MHz": 2.49}, "O2": {"Vzz_1e21_V_per_m2": -22.7, "asymmetry": 0.54, "isotope": "17O", "quadrupole_coupling_size_MHz": 14.1, "highest_NQR_line_MHz": 4.02}, "O3": {"Vzz_1e21_V_per_m2": -22.2, "asymmetry": 0.64, "isotope": "17O", "quadrupole_coupling_size_MHz": 13.7, "highest_NQR_line_MHz": 3.86}, "O4": {"Vzz_1e21_V_per_m2": -22.4, "asymmetry": 0.57, "isotope": "17O", "quadrupole_coupling_size_MHz": 13.9, "highest_NQR_line_MHz": 3.94}, "O5": {"Vzz_1e21_V_per_m2": -23.0, "asymmetry": 0.48, "isotope": "17O", "quadrupole_coupling_size_MHz": 14.2, "highest_NQR_line_MHz": 4.1}, "O6": {"Vzz_1e21_V_per_m2": -22.1, "asymmetry": 0.65, "isotope": "17O", "quadrupole_coupling_size_MHz": 13.7, "highest_NQR_line_MHz": 3.85}, "O7": {"Vzz_1e21_V_per_m2": -22.8, "asymmetry": 0.56, "isotope": "17O", "quadrupole_coupling_size_MHz": 14.1, "highest_NQR_line_MHz": 4.02}, "N1": {"Vzz_1e21_V_per_m2": -9.6, "asymmetry": 0.01, "isotope": "14N", "quadrupole_coupling_size_MHz": 4.74, "highest_NQR_line_MHz": 3.57}, "N2": {"Vzz_1e21_V_per_m2": -1.57, "asymmetry": 0.43, "isotope": "14N", "quadrupole_coupling_size_MHz": 0.775, "highest_NQR_line_MHz": 0.665}, "N3": {"Vzz_1e21_V_per_m2": -1.23, "asymmetry": 0.52, "isotope": "14N", "quadrupole_coupling_size_MHz": 0.609, "highest_NQR_line_MHz": 0.536}, "N4": {"Vzz_1e21_V_per_m2": -1.07, "asymmetry": 0.94, "isotope": "14N", "quadrupole_coupling_size_MHz": 0.531, "highest_NQR_line_MHz": 0.523}, "Cl": {"Vzz_1e21_V_per_m2": 39.2, "asymmetry": 0.22, "Vzz_axis": "towards a neighbouring C", "isotope": "35Cl", "quadrupole_coupling_size_MHz": 77.4, "highest_NQR_line_MHz": 39.0}}}, "structure": {"cell": {"a": 11.377, "b": 5.332, "c": 15.159, "beta": 99.46}, "sites": [["C", "4e", 0.1062, 0.1623, 0.3772], ["C", "4e", 0.1257, 0.5188, 0.9472], ["C", "4e", 0.1933, 0.1912, 0.3229], ["C", "4e", 0.2324, 0.654, 0.9584], ["C", "4e", 0.3002, 0.061, 0.3362], ["C", "4e", 0.319, 0.6153, 0.9059], ["H", "4e", 0.04, 0.7431, 0.5925], ["O", "4e", 0.0118, 0.1934, 0.863], ["O", "4e", 0.0832, 0.1955, 0.6893], ["O", "4e", 0.188, 0.0079, 0.0349], ["O", "4e", 0.2243, 0.5571, 0.248], ["O", "4e", 0.3413, 0.7185, 0.5908], ["O", "4e", 0.4057, 0.4994, 0.4292], ["O", "4e", 0.4794, 0.1814, 0.5838], ["N", "4e", 0.0484, 0.5631, 0.0063], ["N", "4e", 0.1652, 0.134, 0.7473], ["N", "4e", 0.2564, 0.6687, 0.5343], ["N", "4e", 0.4241, 0.7225, 0.4183], ["Cl", "4e", 0.3975, 0.1032, 0.2643]], "relaxed_in": "r²SCAN+rVV10", "starting_structure": "a measured one from the Crystallography Open Database"}, "ground_state": {"method": "r²SCAN+rVV10", "program": "dft", "energy_above_hull_meV_per_atom": 745, "magnetic_order": "none"}, "notes_on_the_results": {"notes": ["By Löwdin's projections, Cl's p orbital along the axis of Vzz holds 1.21 electrons, and the two across it 1.90 each on average. These counts move charge from anions to cations, so they compare only between sites with like neighbours, and to about 0.03 electron. In our tests such counts followed large changes of a gradient, but not always those of about 10%.", "Where the asymmetry is near 1, Vzz's sign and axis say little.", "The remaining notes are on the crystal's structure and ground state.", "In our tests on crystals of molecules, so narrow a gap in r²SCAN+rVV10 was typically 25 to 40% narrower than HSE06's, which may itself be too narrow."]}, "run_times": {"this_property": ["r²SCAN+rVV10 single point with electric field gradients (76 atoms, 48 k-points): 61 s on 16 vCPUs (Intel Xeon).", "r²SCAN+rVV10 single point (76 atoms, 48 k-points): 83 s on 16 vCPUs (Intel Xeon).", "Together these used 38 vCPU-minutes."]}}